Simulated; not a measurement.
{"formula": "C18H14N2O", "space_group": "C2/c", "property": "refractive index and optical absorption", "method": {"name": "r²SCAN+rVV10 by independent particles, moved to HSE06's gap, without excitons, local fields, phonons or spin–orbit coupling", "program": "dft", "known_error": "In our tests on three crystals of molecules or rare-gas atoms the refractive index was 6 to 9% too high, partly because their relaxed cells are denser than the measured ones."}, "notes": ["Local fields, which are strong in a molecule or a molecular ion, would lower the index most along its bonds, and can halve the birefringence, though they hardly changed a carbonate's.", "The onsets rest on HSE06's gap, which is too narrow in such crystals, and leave out excitons, which lower a real edge and so take back much of that error, or reverse it. In our two tests, that gap lay 0.3 and 0.4 eV above the measured edge of absorption.", "Coordinates of k are in the reciprocal axes of the conventional cell.", "The remaining notes are on the crystal's structure and ground state.", "In a crystal of molecules, the gap in r²SCAN+rVV10 was typically 35 to 45% narrower than by G₀W₀ in our tests."], "values": {"refractive_index_at_long_wavelengths": 2.01, "electronic_permittivity": 4.04, "refractive_index_at_589_nm": 2.28, "refractive_index_at_589_nm_by_polarisation": {"at 20° from c": 1.62, "along b": 2.1, "at 26° from a": 2.93}, "birefringence_at_long_wavelengths": 0.786, "birefringence_at_589_nm": 1.306, "abbe_number": null, "onset_of_direct_absorption_at_1_per_μm_eV": 2.65, "onset_above_band_gap_eV": 0.03, "onset_of_direct_absorption_at_10_per_μm_eV": 2.77, "direct_absorption_at_589_nm_per_μm": 0, "efficiency_of_an_ideal_solar_cell_0.5_μm_thick_by_direct_absorption_percent": 9.2}, "structure": {"cell": {"a": 31.42, "b": 5.924, "c": 7.105, "beta": 95.27}, "sites": [["C", "8f", 0.0198, 0.1071, 0.3047], ["C", "8f", 0.0308, 0.3306, 0.3338], ["C", "8f", 0.0693, 0.4193, 0.4261], ["C", "8f", 0.1205, 0.316, 0.015], ["C", "8f", 0.1269, 0.1134, 0.1154], ["C", "8f", 0.1561, 0.4515, 0.9877], ["C", "8f", 0.1677, 0.0484, 0.1869], ["C", "8f", 0.1967, 0.3853, 0.0593], ["C", "8f", 0.2028, 0.1838, 0.159], ["H", "8f", 0.0383, 0.0387, 0.8551], ["H", "8f", 0.0909, 0.2884, 0.4875], ["H", "8f", 0.0994, 0.0113, 0.14], ["H", "8f", 0.152, 0.3953, 0.4049], ["H", "8f", 0.1721, 0.1085, 0.7646], ["H", "8f", 0.2238, 0.4907, 0.0338], ["H", "8f", 0.2347, 0.1322, 0.2133], ["O", "4e", 0, 0.4687, 0.25], ["N", "8f", 0.0793, 0.3701, 0.937]], "relaxed_in": "r²SCAN+rVV10", "starting_structure": "a measured one from the Crystallography Open Database"}, "ground_state": {"method": "r²SCAN+rVV10", "program": "dft", "energy_above_hull_meV_per_atom": 234, "magnetic_order": "none"}, "notes_on_the_results": {"notes": ["Every transition is moved up by 0.61 eV, which makes the least direct gap 2.65 eV, as in HSE06. The band gap in HSE06 is 2.63 eV, and without phonons nothing is absorbed between the two.", "The transition across r²SCAN+rVV10's least direct gap, at a point near k = (0, 0.33, 0), is weak: its Kane energy 2|p|²/m is 0.05 eV, as a mean over polarisations. The first transition at that point whose mean Kane energy is 1 eV or more lies 0.22 eV higher.", "Some polarisation reaches 1 per μm at 2.65 eV, and at 2.85 eV all of them do, a spread of 0.20 eV. The first polarisation lies along a and the last at 20° from c, 67° apart.", "Up to 10 eV, the mean ε₂, smoothed by 0.1 eV, has 7 peaks, of which the lowest in energy and the most prominent are 12 at 2.9 eV, 3.0 at 4.2 eV, 2.6 at 5.4 eV and 4.3 at 6.1 eV.", "The mean index rises by 0.5324 from 656 to 486 nm, for an Abbe number of 2.4, which doesn't count, since the crystal absorbs at or near those wavelengths.", "Sunlight (AM1.5G) offers 4.7 mA/cm² above the band gap of 2.63 eV, of which a film 500 nm thick on a mirror, with no reflection at its front, absorbs 4.3. With only the radiative loss of a perfect absorber with that gap, a film's efficiency would be 9.2%.", "The remaining notes are on the crystal's structure and ground state.", "Its volume ends 7% smaller than in the measured structure from which it began. The calculation leaves out thermal and zero-point expansion."]}, "run_times": {"this_property": ["HSE06 single point with band energies (70 atoms, 25 k-points, bands at 7 k-points): 31 s on 32 vCPUs (AMD EPYC).", "r²SCAN+rVV10 single point with independent-particle optics (70 atoms, 30 k-points, 265 bands, k·p interpolation between the k-points): 42 s on 16 vCPUs (AMD EPYC).", "r²SCAN+rVV10 single point with independent-particle optics (70 atoms, 30 k-points, 1 k-point for the optics, 90 empty bands): 41 s on 16 vCPUs (AMD EPYC).", "Together these used 39 vCPU-minutes."]}}